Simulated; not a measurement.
{"subject": "A step of wet etching: the Si–O bond of Si(OSiH₃)F₂–OSiH₃, attacked in water by acetic acid, with 3 further water molecules", "context": "The cluster is a free molecule that stands for one site of SiO₂, with no lattice to hold it. The etchant is met in etchants and developers with acetic acid. Clusters and etchants are crossed systematically, so this needn't be a workable etch, and one step's rate isn't a film's etch rate.", "cluster_smiles": "F[Si:1](F)(O[SiH3])[O:2][SiH3]", "etchant_smiles": "[OH:3]C(C)=O", "numbered_atoms": "1 is the centre, 2 leaves it, and 3 or an atom like it attacks. Protons on N, O, S and halogens are free to move, so the names are of the starting forms.", "total_charge": 0, "method": {"search": "A learned potential (OrbMol-v2), with a correction for the solvent that we fitted to DFT, searched at random for the complexes, intermediates and saddles, with protons passing directly or by way of the other molecules. It kept only paths on which the named etchant breaks the named bond, though a water may bind the centre too, and which leave the cluster's other bonds whole. So an attack by another of the molecules, on another bond or on a capping group may be faster. Most of that search ran on a quicker network that we taught to copy the potential, which then refined the lowest. All structures are closed shells, so no path by way of radicals, or of the solid's own electrons and holes, was searched.", "structures_and_vibrations": "B3LYP-D4 in PySCF, in a C-PCM continuum of water with SMD's radii (but at least 2 Å for metals), then converged the lowest candidates, followed each saddle downhill to both its ends by relaxations in short steps, and gave the vibrations, by differences of its forces. Its basis is def2-SVP on H to F, and def2-TZVP on heavier atoms without the main groups' f functions, with diffuse functions on N, chalcogens and halogens. Every structure, vibration and energy here is from DFT or beyond. ", "energies": "Final energies are single points by PySCF, in the def2-TZVPD basis with density fitting, in SMD's continuum of water at 25 °C, with SMD18's radii for Br and I and at least 2 Å for each metal. Elements past Kr have def2's scalar-relativistic core potentials, and there is no other relativity, no spin–orbit coupling and no counterpoise correction. The second continuum is C-PCM, with 1.2 times the van der Waals radii (1.32 Å for H, and at least 2.4 Å for metals) and no surface tensions. The values in a vacuum are on the same structures. There most ions with two or more negative charges don't bind their last electrons, which only the basis holds in. CCSD(T) is a composite estimate of its basis limit in a vacuum, with ωB97M-V's solvation energy added: Hartree–Fock in quadruple zeta, MP2's correlation extrapolated from triple and quadruple zeta (both by PySCF), and Psi4's DLPNO-CCSD(T) less its local MP2 in triple zeta, with its normal cut-offs, but for a tight one on pairs and looser ones on triples. The bases are jun-cc-pV(n+d)Z for H, B to F and Al to Cl, cc-pwCVnZ for the d block, and aug-cc-pwCVnZ less its highest diffuse shell for the heavier p block, with core potentials from Cu on. The d block's outer cores and the heavier p block's d shells are correlated, and other cores are frozen. On 14 small reactions of ours, the local approximation was 0.014 eV (0.6% of their mean size) from canonical CCSD(T) on average, and at most 0.04 eV (3%), and bound every complex a little too weakly.", "charges_and_bond_orders": "Charges, Wiberg's bond orders (both in intrinsic atomic orbitals) and frontier levels are ωB97M-V's in SMD. Atoms are numbered by their lines in that point's own structure, and angles are in degrees.", "free_energies": "A free energy adds to each method's energy the zero-point and thermal terms of a rigid rotor and harmonic oscillator, with Grimme's free-rotor entropy for soft modes, at 1 mol/L. Each state is the lowest arrangement that was found for it, with no symmetry number or entropy of conformers, so values are for one bond. Changes of conformer and of hydrogen bonds, the moves of protons away from an intermediate's centre or within the reactants' and products' complexes, and a metal's uptake of water are all taken to be fast.", "barriers_and_rates": "The barrier is the largest rise in free energy along the path, from the separate reactants, their complex, or any intermediate that is reached before that rise's top. B3LYP-D4, with estimated thermal terms, judges which minima off the path are so reached. But where such a minimum seemed deep enough to raise the barrier, and its way in lay within about 30 kJ/mol of that top, ωB97M-V at 25 °C settles it for all methods. Every method's barrier is along the path that is lowest by ωB97M-V, which needn't be its own lowest. Rates are Eyring's, with no tunnelling or recrossing. The continuum is that of pure water at 25 °C at every temperature, which is a rough stand-in for a hot or concentrated bath, and its own entropy is counted in the energy. Bringing molecules together costs a gas's entropy here, so a barrier from the separate reactants probably grows too fast with temperature, by roughly 15 kJ/mol in 100 K, and these rates give no reliable activation energy."}, "known_errors": "These calculations missed their check against measurements, in every method. On 31 measured rates of molecules in water, ωB97M-V's barriers are 13 kJ/mol (17%) off on average, which is over a hundredfold in rate. It orders 49 of 53 clearly different pairs of molecules' rates rightly, but its differences are about as far off as the measured ones are large. Against 19 etch rates of Si, Ge and their compounds, each taken as one site's barrier, it's 27 kJ/mol (30%) off, and orders only 16 of 21 clear pairs rightly, so it doesn't predict selectivities. Its 22 activation energies are 30 kJ/mol (51%) too low on average. No molecule tested an oxidation, fluoride's attack on Si, or any bond of Si or Ge but Si–O, and nothing tested HfO₂, ZrO₂, a low-k film or any III–V compound but AlN. For Si–O bonds, ωB97M-V's barriers are 13 kJ/mol (19%) too high on average for four methylsiloxanes with H₃O⁺ and OH⁻, but 30 (30%) too low against six etch rates of silica. In our own tests, three new searches in place of the one, with an earlier and less thorough way of following them up, moved 102 barriers by 4 kJ/mol (6%) on average, 13 of them by over 10, and by at most 26. Converging and vibrating the structures again in a triple-zeta basis on every atom moved 21 smaller cases' barriers by 1.2 kJ/mol (1.4%) on average, and by at most 4. The forces leave out the grid's response. Adding it, on a finer grid, moved 34 structures' free energies by 0.3 kJ/mol on average (0.4% of a typical barrier), and by at most 3.", "separate_reactants": {"about": "The zero of every level is the cluster alone at 1 mol/L, and the etchant together with its waters at 1 mol/L, each in the continuum.", "cluster": {"centre": "Si2", "centre's_charge": 2.09, "centre's_neighbours": [{"atoms": "Si2–O6", "group": "O(Si), which leaves", "length_ang": 1.59, "bond_order": 0.78, "charge": -1.02, "hydrogen_bonds_accepted": 0}, {"atoms": "Si2–F1", "group": "F", "length_ang": 1.597, "bond_order": 0.64, "charge": -0.58, "hydrogen_bonds_accepted": 0, "angle_from_the_leaving_atom": 109}, {"atoms": "Si2–F3", "group": "F", "length_ang": 1.596, "bond_order": 0.64, "charge": -0.58, "hydrogen_bonds_accepted": 0, "angle_from_the_leaving_atom": 109}, {"atoms": "Si2–O4", "group": "O(Si)", "length_ang": 1.589, "bond_order": 0.78, "charge": -1.02, "hydrogen_bonds_accepted": 0, "angle_from_the_leaving_atom": 115}], "highest_filled_eV": -11.351, "lowest_empty_eV": 0.655, "imaginary_modes_counted_as_real_per_cm": ["36i"]}, "etchant_with_its_waters": {"molecules": "C₂H₄O₂ + 3 H₂O", "highest_filled_eV": -10.681}}, "mechanism": "associative: the centre takes a new group, and the bond breaks afterwards", "lowest_path_found": [{"point": "the reactants' complex", "molecules": "Si₃H₆O₂F₂ + C₂H₄O₂ + 3 H₂O", "free_energy_at_25_C_kJ_per_mol": {"ωB97M-V": 26.9, "PBE0-D3(BJ)": 32.9, "r²SCAN-D4": 27.4, "LC-ωPBE-D3(BJ)": 29.5, "ωB97M-V in C-PCM": 36.8}, "energy_without_thermal_terms_by_ωB97M-V_kJ_per_mol": -35.8, "centre": "Si2", "centre's_charge": 2.06, "centre's_neighbours": [{"atoms": "Si2–O6", "group": "O(Si), which leaves", "length_ang": 1.591, "bond_order": 0.78, "charge": -1.01, "hydrogen_bonds_accepted": 0}, {"atoms": "Si2–F1", "group": "F", "length_ang": 1.599, "bond_order": 0.64, "charge": -0.57, "hydrogen_bonds_accepted": 0, "angle_from_the_leaving_atom": 108}, {"atoms": "Si2–F3", "group": "F", "length_ang": 1.596, "bond_order": 0.64, "charge": -0.57, "hydrogen_bonds_accepted": 0, "angle_from_the_leaving_atom": 110}, {"atoms": "Si2–O4", "group": "O(Si)", "length_ang": 1.59, "bond_order": 0.78, "charge": -1.01, "hydrogen_bonds_accepted": 0, "angle_from_the_leaving_atom": 114}]}, {"point": "saddle 1", "what": "Between the two ends of its descents, Si2–O11 forms.", "unstable_mode_per_cm": "110i", "that_mode_mostly_changes": ["Si2–O11"], "free_energy_at_25_C_kJ_per_mol": {"ωB97M-V": 38.8, "PBE0-D3(BJ)": 46.1, "r²SCAN-D4": 39.8, "LC-ωPBE-D3(BJ)": 42.5, "ωB97M-V in C-PCM": 47.7}, "energy_without_thermal_terms_by_ωB97M-V_kJ_per_mol": -25.3, "note": "By ωB97M-V, with the thermal terms, it lies under a neighbouring minimum, and so is no barrier from that side.", "centre": "Si2", "centre's_charge": 2.0, "centre's_neighbours": [{"atoms": "Si2–O6", "group": "O(Si), which leaves", "length_ang": 1.627, "bond_order": 0.72, "charge": -1.01, "hydrogen_bonds_accepted": 1}, {"atoms": "Si2–F1", "group": "F", "length_ang": 1.642, "bond_order": 0.58, "charge": -0.6, "hydrogen_bonds_accepted": 0, "angle_from_the_leaving_atom": 99}, {"atoms": "Si2–F3", "group": "F", "length_ang": 1.607, "bond_order": 0.63, "charge": -0.57, "hydrogen_bonds_accepted": 0, "angle_from_the_leaving_atom": 118}, {"atoms": "Si2–O4", "group": "O(Si)", "length_ang": 1.606, "bond_order": 0.76, "charge": -1.01, "hydrogen_bonds_accepted": 0, "angle_from_the_leaving_atom": 120}, {"atoms": "Si2–O11", "group": "O(C)", "length_ang": 2.24, "bond_order": 0.22, "charge": -0.57, "hydrogen_bonds_accepted": 0, "angle_from_the_leaving_atom": 82}]}, {"point": "intermediate 1", "what": "an adduct", "molecules": "Si₃C₂H₁₀O₄F₂ + 3 H₂O", "free_energy_at_25_C_kJ_per_mol": {"ωB97M-V": 41.2, "PBE0-D3(BJ)": 45.9, "r²SCAN-D4": 39.3, "LC-ωPBE-D3(BJ)": 42.4, "ωB97M-V in C-PCM": 51.9}, "energy_without_thermal_terms_by_ωB97M-V_kJ_per_mol": -27.5, "centre": "Si2", "centre's_charge": 1.98, "centre's_neighbours": [{"atoms": "Si2–O6", "group": "O(Si), which leaves", "length_ang": 1.65, "bond_order": 0.69, "charge": -1.01, "hydrogen_bonds_accepted": 1}, {"atoms": "Si2–F1", "group": "F", "length_ang": 1.675, "bond_order": 0.54, "charge": -0.62, "hydrogen_bonds_accepted": 0, "angle_from_the_leaving_atom": 94}, {"atoms": "Si2–F3", "group": "F", "length_ang": 1.625, "bond_order": 0.61, "charge": -0.59, "hydrogen_bonds_accepted": 0, "angle_from_the_leaving_atom": 121}, {"atoms": "Si2–O4", "group": "O(Si)", "length_ang": 1.622, "bond_order": 0.73, "charge": -1.01, "hydrogen_bonds_accepted": 0, "angle_from_the_leaving_atom": 121}, {"atoms": "Si2–O11", "group": "O(C)", "length_ang": 1.949, "bond_order": 0.36, "charge": -0.57, "hydrogen_bonds_accepted": 0, "angle_from_the_leaving_atom": 87}]}, {"point": "saddle 2", "what": "Between the two ends of its descents, Si2–O6 breaks, H21 moves from O13 to O6 and H30 moves from O14 to O13.", "unstable_mode_per_cm": "162i", "that_mode_mostly_changes": ["Si2–O6"], "free_energy_at_25_C_kJ_per_mol": {"ωB97M-V": 77.1, "PBE0-D3(BJ)": 84.3, "r²SCAN-D4": 77.9, "LC-ωPBE-D3(BJ)": 82.4, "ωB97M-V in C-PCM": 80.3}, "energy_without_thermal_terms_by_ωB97M-V_kJ_per_mol": 11.9, "centre": "Si2", "centre's_charge": 2.02, "centre's_neighbours": [{"atoms": "Si2–O6", "group": "OH(Si), which leaves", "length_ang": 2.283, "bond_order": 0.21, "charge": -0.87, "hydrogen_bonds_accepted": 0}, {"atoms": "Si2–F1", "group": "F", "length_ang": 1.6, "bond_order": 0.63, "charge": -0.56, "hydrogen_bonds_accepted": 0, "angle_from_the_leaving_atom": 79}, {"atoms": "Si2–F3", "group": "F", "length_ang": 1.597, "bond_order": 0.64, "charge": -0.57, "hydrogen_bonds_accepted": 0, "angle_from_the_leaving_atom": 80}, {"atoms": "Si2–O4", "group": "O(Si)", "length_ang": 1.598, "bond_order": 0.78, "charge": -1.01, "hydrogen_bonds_accepted": 0, "angle_from_the_leaving_atom": 84}, {"atoms": "Si2–O11", "group": "O(C)", "length_ang": 1.696, "bond_order": 0.6, "charge": -0.68, "hydrogen_bonds_accepted": 0, "angle_from_the_leaving_atom": 173}], "other_changing_bonds": [{"atoms": "O6–H21", "length_ang": 1.021, "bond_order": 0.66}, {"atoms": "O13–H21", "length_ang": 1.554, "bond_order": 0.17}]}, {"point": "the products' complex", "molecules": "Si₂C₂H₇O₄F₂⁻ + SiH₄O + H₃O⁺ + H₂O", "free_energy_at_25_C_kJ_per_mol": {"ωB97M-V": 65.2, "PBE0-D3(BJ)": 61.7, "r²SCAN-D4": 54.1, "LC-ωPBE-D3(BJ)": 61.8, "ωB97M-V in C-PCM": 79.2}, "energy_without_thermal_terms_by_ωB97M-V_kJ_per_mol": -6.9, "centre": "Si2", "centre's_charge": 1.97, "centre's_neighbours": [{"atoms": "Si2–O6", "group": "OH(Si), which leaves", "length_ang": 4.119, "bond_order": 0, "charge": -0.88, "hydrogen_bonds_accepted": 1}, {"atoms": "Si2–F1", "group": "F", "length_ang": 1.629, "bond_order": 0.6, "charge": -0.59, "hydrogen_bonds_accepted": 0}, {"atoms": "Si2–F3", "group": "F", "length_ang": 1.701, "bond_order": 0.5, "charge": -0.61, "hydrogen_bonds_accepted": 1}, {"atoms": "Si2–O4", "group": "O(Si)", "length_ang": 1.645, "bond_order": 0.7, "charge": -1.02, "hydrogen_bonds_accepted": 0}, {"atoms": "Si2–O11", "group": "O(C)", "length_ang": 1.847, "bond_order": 0.46, "charge": -0.65, "hydrogen_bonds_accepted": 0}, {"atoms": "Si2–O14", "group": "OH", "length_ang": 1.667, "bond_order": 0.69, "charge": -0.85, "hydrogen_bonds_accepted": 1}]}], "barrier": {"at_25_C_kJ_per_mol": {"ωB97M-V": 77.1, "PBE0-D3(BJ)": 84.3, "r²SCAN-D4": 77.9, "LC-ωPBE-D3(BJ)": 82.4, "ωB97M-V in C-PCM": 80.3}, "range_over_the_methods_kJ_per_mol": 7.2, "that_range_as_percent_of_ωB97M-V's_barrier": 9, "by_ωB97M-V_it_runs": "from the separate reactants to saddle 2", "its_parts_by_ωB97M-V_kJ_per_mol": {"energy_in_a_vacuum": 4.0, "the_continuum": 7.9, "zero_point_energy": 5.3, "thermal_enthalpy": -1.1, "minus_T_times_entropy": 61.1}, "the_same_rise_by_the_structures'_B3LYP-D4_kJ_per_mol": 86.1}, "rates": [{"celsius": 25, "barrier_by_ωB97M-V_kJ_per_mol": 77.1, "log10_of_the_rate_per_second_with_1_mol_per_L_of_etchant": {"ωB97M-V": -0.7, "PBE0-D3(BJ)": -2.0, "r²SCAN-D4": -0.9, "LC-ωPBE-D3(BJ)": -1.6, "ωB97M-V in C-PCM": -1.3}, "log10_of_the_dilute_rate_constant_from_the_separate_reactants_by_ωB97M-V_L_per_mol_s": -0.7}, {"celsius": 80, "barrier_by_ωB97M-V_kJ_per_mol": 88.2, "log10_of_the_rate_per_second_with_1_mol_per_L_of_etchant": {"ωB97M-V": -0.2, "PBE0-D3(BJ)": -1.2, "r²SCAN-D4": -0.3, "LC-ωPBE-D3(BJ)": -1.0, "ωB97M-V in C-PCM": -0.7}}], "other_minima": [{"point": "intermediate 2", "what": "an adduct", "molecules": "Si₃H₈O₃F₂ + C₂H₄O₂ + 2 H₂O", "free_energy_at_25_C_kJ_per_mol": {"ωB97M-V": 34.1, "PBE0-D3(BJ)": 38.8, "r²SCAN-D4": 31.4, "LC-ωPBE-D3(BJ)": 36.3, "ωB97M-V in C-PCM": 44.1}, "energy_without_thermal_terms_by_ωB97M-V_kJ_per_mol": -37.1, "centre": "Si2", "centre's_charge": 1.97, "centre's_neighbours": [{"atoms": "Si2–O6", "group": "O(Si), which leaves", "length_ang": 1.668, "bond_order": 0.66, "charge": -1.0, "hydrogen_bonds_accepted": 1}, {"atoms": "Si2–F1", "group": "F", "length_ang": 1.699, "bond_order": 0.51, "charge": -0.61, "hydrogen_bonds_accepted": 0, "angle_from_the_leaving_atom": 92}, {"atoms": "Si2–F3", "group": "F", "length_ang": 1.63, "bond_order": 0.61, "charge": -0.59, "hydrogen_bonds_accepted": 0, "angle_from_the_leaving_atom": 116}, {"atoms": "Si2–O4", "group": "O(Si)", "length_ang": 1.641, "bond_order": 0.71, "charge": -1.02, "hydrogen_bonds_accepted": 0, "angle_from_the_leaving_atom": 121}, {"atoms": "Si2–O14", "group": "OH₂", "length_ang": 1.843, "bond_order": 0.44, "charge": -0.72, "hydrogen_bonds_accepted": 0, "angle_from_the_leaving_atom": 90}]}], "ways_into_side_wells": [{"from": "the reactants' complex", "to": "an adduct", "point": "saddle 3", "what": "Between the two ends of its descents, Si2–O11 forms, Si2–O14 forms and H27 moves from O11 to O13.", "unstable_mode_per_cm": "524i", "that_mode_mostly_changes": ["O13–H27", "O11–H27"], "free_energy_at_25_C_kJ_per_mol": {"ωB97M-V": 77.4, "PBE0-D3(BJ)": 84.2, "r²SCAN-D4": 67.6, "LC-ωPBE-D3(BJ)": 78.4, "ωB97M-V in C-PCM": 90.2}, "energy_without_thermal_terms_by_ωB97M-V_kJ_per_mol": 7.5, "centre": "Si2", "centre's_charge": 1.92, "centre's_neighbours": [{"atoms": "Si2–O6", "group": "O(Si), which leaves", "length_ang": 1.695, "bond_order": 0.62, "charge": -1.0, "hydrogen_bonds_accepted": 1}, {"atoms": "Si2–F1", "group": "F", "length_ang": 1.649, "bond_order": 0.56, "charge": -0.61, "hydrogen_bonds_accepted": 0, "angle_from_the_leaving_atom": 101}, {"atoms": "Si2–F3", "group": "F", "length_ang": 1.678, "bond_order": 0.54, "charge": -0.61, "hydrogen_bonds_accepted": 0, "angle_from_the_leaving_atom": 92}, {"atoms": "Si2–O4", "group": "O(Si)", "length_ang": 1.669, "bond_order": 0.65, "charge": -1.02, "hydrogen_bonds_accepted": 0, "angle_from_the_leaving_atom": 93}, {"atoms": "Si2–O11", "group": "OH(C)", "length_ang": 2.217, "bond_order": 0.23, "charge": -0.54, "hydrogen_bonds_accepted": 0, "angle_from_the_leaving_atom": 87}, {"atoms": "Si2–O14", "group": "OH₂", "length_ang": 1.936, "bond_order": 0.39, "charge": -0.68, "hydrogen_bonds_accepted": 0, "angle_from_the_leaving_atom": 169}], "other_changing_bonds": [{"atoms": "O11–H27", "length_ang": 1.171, "bond_order": 0.45}, {"atoms": "O13–H27", "length_ang": 1.25, "bond_order": 0.38}]}, {"from": "an adduct", "to": "intermediate 2", "point": "saddle 4", "what": "Between the two ends of its descents, Si2–O11 breaks and H27 moves from O13 to O11.", "unstable_mode_per_cm": "510i", "that_mode_mostly_changes": ["O11–H27", "O13–H27"], "free_energy_at_25_C_kJ_per_mol": {"ωB97M-V": 78.1, "PBE0-D3(BJ)": 82.0, "r²SCAN-D4": 65.8, "LC-ωPBE-D3(BJ)": 77.6, "ωB97M-V in C-PCM": 93.8}, "energy_without_thermal_terms_by_ωB97M-V_kJ_per_mol": 6.5, "centre": "Si2", "centre's_charge": 1.93, "centre's_neighbours": [{"atoms": "Si2–O6", "group": "O(Si), which leaves", "length_ang": 1.699, "bond_order": 0.62, "charge": -1.0, "hydrogen_bonds_accepted": 1}, {"atoms": "Si2–F1", "group": "F", "length_ang": 1.638, "bond_order": 0.57, "charge": -0.61, "hydrogen_bonds_accepted": 0, "angle_from_the_leaving_atom": 101}, {"atoms": "Si2–F3", "group": "F", "length_ang": 1.671, "bond_order": 0.54, "charge": -0.61, "hydrogen_bonds_accepted": 0, "angle_from_the_leaving_atom": 91}, {"atoms": "Si2–O4", "group": "O(Si)", "length_ang": 1.667, "bond_order": 0.66, "charge": -1.02, "hydrogen_bonds_accepted": 0, "angle_from_the_leaving_atom": 94}, {"atoms": "Si2–O11", "group": "O(C)", "length_ang": 2.411, "bond_order": 0.16, "charge": -0.57, "hydrogen_bonds_accepted": 1, "angle_from_the_leaving_atom": 86}, {"atoms": "Si2–O14", "group": "OH₂", "length_ang": 1.896, "bond_order": 0.42, "charge": -0.69, "hydrogen_bonds_accepted": 0, "angle_from_the_leaving_atom": 166}], "other_changing_bonds": [{"atoms": "O11–H27", "length_ang": 1.255, "bond_order": 0.37}, {"atoms": "O13–H27", "length_ang": 1.166, "bond_order": 0.46}]}], "net_reaction": {"about": "That bond's reaction with the neutral reagent, between separate molecules in the continuum with no explicit water, each at 1 mol/L but for water, which is pure. Against eight measured equilibria, ωB97M-V's net reactions are 28 kJ/mol (109%) too favourable for the four in which HF replaces a borate's OH, and 6 (47%) off on average for the rest.", "smiles": "CC(=O)O + F[Si](F)(O[SiH3])O[SiH3] >> CC(=O)O[Si](F)(F)O[SiH3] + O[SiH3]", "free_energy_at_25_C_kJ_per_mol": {"ωB97M-V": 39.8, "PBE0-D3(BJ)": 42.8, "r²SCAN-D4": 39.7, "LC-ωPBE-D3(BJ)": 44.2, "CCSD(T)": 40.7, "ωB97M-V in C-PCM": 40.5}, "energy_without_thermal_terms_by_ωB97M-V_kJ_per_mol": 38.0}, "other_saddles_or_held_points": {"about": "These are the structures' own B3LYP-D4 energies, with no thermal terms, above the reactants' complex. None is on the paths above.", "list": [{"between": ["an adduct", "an adduct"], "is_a_saddle": true, "energy_kJ_per_mol": 31.7, "changing_bonds_ang": ["O–H 1.14", "O–H 1.27"]}, {"between": ["intermediate 1", "an adduct"], "is_a_saddle": true, "energy_kJ_per_mol": 40.9, "changing_bonds_ang": ["O–H 1.15", "O–H 1.27"]}, {"between": ["an adduct", "an adduct"], "is_a_saddle": true, "energy_kJ_per_mol": 43.7, "changing_bonds_ang": ["O–H 1.25", "O–H 1.08", "O–H 1.17", "O–H 1.39"]}, {"between": ["an adduct", "an adduct"], "is_a_saddle": true, "energy_kJ_per_mol": 44.3, "changing_bonds_ang": ["O–H 1.25", "O–H 1.17"]}, {"between": ["the products' complex", "an adduct"], "is_a_saddle": true, "energy_kJ_per_mol": 56.8, "changing_bonds_ang": ["Si–O 2.61"]}, {"between": ["the products' complex", "an adduct"], "is_a_saddle": true, "energy_kJ_per_mol": 61.7, "changing_bonds_ang": ["Si–O 2.62"]}]}, "starts_in_the_search": 8309, "series": ["Si–OSiH₃, with F or OSiH₃ on the centre, in which what changes is the number of OSiH₃ groups on the centre", "Si(OSiH₃)–OSiH₃, with OH or F on the centre, in which what changes is the number of F groups on the centre", "Si(OSiH₃)F₂–OSiH₃ with each etchant"], "structures_ang": {"the separate cluster": ["F 0.261 2.665 0.626", "Si -0.542 1.388 0.104", "F -1.991 1.951 -0.260", "O 0.155 0.840 -1.214", "Si 0.895 -0.224 -2.245", "O -0.681 0.331 1.283", "Si -0.407 -1.057 2.145", "H 0.279 -0.064 -3.579", "H 0.693 -1.600 -1.737", "H 2.336 0.105 -2.293", "H 0.588 -1.880 1.422", "H 0.105 -0.674 3.479", "H -1.691 -1.781 2.269"], "the reactants' complex": ["F 1.545 2.327 2.034", "Si 1.159 1.078 1.114", "F 0.533 0.013 2.124", "O 0.081 1.528 0.036", "Si -1.027 2.578 -0.610", "O 2.494 0.491 0.479", "Si 3.503 -0.730 -0.007", "O -1.476 -0.796 -1.528", "C -0.264 -0.940 -1.688", "C 0.489 -0.366 -2.851", "O 0.498 -1.605 -0.840", "O -2.608 -0.758 0.985", "O -0.740 -2.740 1.166", "O -2.206 1.587 2.475", "H -0.974 3.854 0.139", "H -0.645 2.801 -2.021", "H -2.375 1.986 -0.536", "H 4.871 -0.343 0.406", "H 3.114 -1.993 0.655", "H 3.439 -0.857 -1.477", "H -0.019 -2.021 -0.070", "H 1.074 -1.155 -3.346", "H -0.201 0.103 -3.562", "H 1.201 0.384 -2.475", "H -1.485 -2.108 1.311", "H -2.285 -0.735 0.053", "H -0.190 -2.674 1.962", "H -3.547 -0.991 0.929", "H -2.331 0.771 1.942", "H -1.627 1.314 3.201"], "saddle 1": ["F -0.367 3.457 -1.475", "Si 0.133 2.113 -0.676", "F 1.699 2.471 -0.722", "O -0.619 2.339 0.725", "Si -1.011 1.729 2.211", "O -0.417 0.982 -1.709", "Si -0.888 0.945 -3.308", "O 2.031 -1.574 0.788", "C 1.711 -0.579 0.005", "C 2.302 -0.642 -1.369", "O 0.944 0.317 0.390", "O -1.615 -2.417 1.958", "O -1.506 -1.548 -0.654", "O 0.767 -1.732 3.014", "H -1.871 2.746 2.859", "H -1.760 0.465 2.059", "H 0.202 1.517 3.031", "H -2.227 1.560 -3.447", "H -0.932 -0.479 -3.699", "H 0.100 1.679 -4.130", "H 1.534 -1.551 1.690", "H 1.568 -1.143 -2.021", "H 3.225 -1.234 -1.368", "H 2.483 0.363 -1.766", "H -1.588 -2.061 1.036", "H -2.377 -1.984 2.371", "H -0.986 -2.203 -1.144", "H -1.073 -0.697 -0.851", "H -0.157 -1.947 2.708", "H 0.697 -0.892 3.494"], "intermediate 1": ["F -0.335 3.218 -1.451", "Si 0.193 1.875 -0.602", "F 1.738 2.368 -0.702", "O -0.626 2.228 0.753", "Si -1.058 1.769 2.273", "O -0.416 0.800 -1.696", "Si -1.003 0.987 -3.244", "O 2.032 -1.509 0.813", "C 1.725 -0.562 -0.005", "C 2.354 -0.630 -1.357", "O 0.910 0.329 0.345", "O -1.639 -2.286 1.897", "O -1.341 -1.752 -0.776", "O 0.734 -1.659 2.959", "H -1.754 2.921 2.892", "H -1.976 0.610 2.213", "H 0.133 1.423 3.085", "H -2.297 1.705 -3.228", "H -1.195 -0.381 -3.774", "H -0.021 1.718 -4.076", "H 1.496 -1.488 1.719", "H 1.612 -1.070 -2.042", "H 3.242 -1.272 -1.335", "H 2.603 0.372 -1.727", "H -1.541 -2.059 0.938", "H -2.354 -1.715 2.216", "H -0.714 -2.385 -1.157", "H -0.984 -0.875 -1.019", "H -0.192 -1.859 2.641", "H 0.676 -0.820 3.443"], "saddle 2": ["F 2.652 0.580 0.420", "Si 1.117 0.156 0.574", "F 0.114 1.368 0.848", "O 0.584 -1.127 -0.216", "Si 0.100 -1.713 -1.696", "O 1.094 1.123 -1.494", "Si 2.426 1.504 -2.425", "O -0.806 -1.030 2.645", "C 0.374 -0.955 2.959", "C 0.928 -1.426 4.268", "O 1.297 -0.436 2.153", "O -2.743 -1.066 0.641", "O -1.099 2.346 -2.061", "O -3.189 0.906 -1.181", "H 1.252 -1.737 -2.623", "H -0.373 -3.091 -1.444", "H -0.997 -0.894 -2.248", "H 3.162 2.654 -1.849", "H 1.955 1.849 -3.787", "H 3.302 0.314 -2.466", "H 0.221 1.610 -1.701", "H 0.131 -1.822 4.907", "H 1.441 -0.590 4.768", "H 1.684 -2.204 4.077", "H -2.756 -1.969 0.292", "H -2.990 0.200 -0.515", "H -1.131 3.209 -1.621", "H -1.984 -1.038 1.261", "H -3.890 1.442 -0.780", "H -1.876 1.836 -1.702"], "the products' complex": ["F 3.124 0.414 0.587", "Si 1.546 0.370 0.186", "F 1.923 0.951 -1.368", "O 0.948 -1.034 -0.429", "Si 0.493 -2.508 0.163", "O -1.661 0.755 -2.369", "Si -2.536 -0.344 -1.467", "O -0.259 1.123 2.805", "C 0.452 0.105 2.862", "C 0.459 -0.800 4.061", "O 1.242 -0.263 1.895", "O -0.740 2.864 -1.303", "O 0.548 -0.055 -3.500", "O 0.595 1.714 0.450", "H -0.704 -2.391 1.027", "H 1.599 -3.137 0.923", "H 0.166 -3.350 -1.010", "H -2.314 -0.082 -0.026", "H -2.094 -1.715 -1.810", "H -3.971 -0.168 -1.785", "H -0.848 0.419 -2.869", "H 1.485 -0.875 4.453", "H 0.153 -1.810 3.749", "H -0.216 -0.426 4.840", "H -1.165 2.058 -1.797", "H -0.125 2.431 -0.558", "H 1.165 0.271 -2.811", "H 0.773 0.439 -4.304", "H 0.133 1.706 1.339", "H -0.173 3.339 -1.936"], "intermediate 2": ["F 1.509 1.728 2.493", "Si 0.177 1.479 1.469", "F -0.024 3.090 1.333", "O -0.632 0.578 2.576", "Si -0.302 -0.098 4.048", "O 1.121 0.748 0.304", "Si 2.786 0.690 0.160", "O 0.152 -1.342 -1.129", "C 0.087 -1.253 -2.454", "C -0.227 -2.556 -3.120", "O 0.270 -0.196 -3.048", "O -0.777 2.144 -2.016", "O -2.403 -1.040 0.186", "O -1.302 1.328 0.380", "H -1.474 -0.929 4.407", "H 0.906 -0.952 3.970", "H -0.107 0.953 5.074", "H 3.381 -0.141 1.230", "H 3.042 0.063 -1.156", "H 3.352 2.056 0.187", "H 0.417 -0.480 -0.705", "H -0.293 -2.426 -4.206", "H 0.555 -3.290 -2.872", "H -1.179 -2.944 -2.725", "H -1.539 2.343 -2.581", "H -0.350 1.353 -2.420", "H -1.750 0.424 0.341", "H -1.654 -1.532 -0.200", "H -2.567 -1.460 1.045", "H -1.173 1.662 -0.571"], "saddle 3": ["F 2.473 1.549 1.434", "Si 1.320 0.791 0.532", "F 1.660 1.638 -0.876", "O 0.858 -0.385 1.622", "Si 1.074 -1.969 1.956", "O -0.032 1.763 0.855", "Si -0.634 3.090 0.085", "O 1.521 -1.109 -2.315", "C 0.336 -0.944 -1.994", "C -0.803 -1.414 -2.847", "O 0.033 -0.355 -0.861", "O -1.993 0.508 2.315", "O -2.251 -0.527 -0.077", "O 2.659 -0.440 -0.129", "H 2.437 -2.238 2.482", "H 0.086 -2.346 2.997", "H 0.852 -2.818 0.759", "H 0.354 4.195 0.045", "H -1.816 3.529 0.866", "H -1.068 2.771 -1.297", "H 2.396 -0.753 -1.061", "H -0.432 -1.794 -3.805", "H -1.339 -2.215 -2.314", "H -1.515 -0.591 -3.008", "H -2.263 -0.184 0.873", "H -1.213 1.009 1.975", "H -1.079 -0.437 -0.502", "H -2.508 -1.463 -0.043", "H -2.657 1.180 2.534", "H 3.544 -0.042 -0.199"], "saddle 4": ["F 2.488 1.578 1.768", "Si 1.426 0.844 0.759", "F 1.541 1.913 -0.520", "O 1.172 -0.573 1.601", "Si 0.822 -2.166 1.487", "O -0.031 1.558 1.262", "Si -0.740 2.968 0.768", "O 1.716 -0.656 -2.360", "C 0.499 -0.657 -2.075", "C -0.534 -1.099 -3.071", "O 0.092 -0.282 -0.904", "O -2.131 0.106 2.183", "O -2.252 -0.477 -0.333", "O 2.828 -0.002 -0.197", "H 1.193 -2.799 2.776", "H -0.620 -2.399 1.241", "H 1.604 -2.802 0.396", "H 0.191 4.117 0.876", "H -1.893 3.198 1.671", "H -1.241 2.869 -0.624", "H 3.231 -0.777 0.228", "H -0.068 -1.358 -4.028", "H -1.072 -1.971 -2.668", "H -1.274 -0.296 -3.214", "H -2.772 0.220 -0.768", "H -1.992 -0.639 2.786", "H -1.134 -0.370 -0.647", "H -2.297 -0.301 0.671", "H -1.254 0.547 2.074", "H 2.501 -0.294 -1.138"]}, "run_times": ["search by a learned potential (OrbMol-v2) plus a model of solvation (30 atoms): 1,088 s on 32 vCPUs (Intel Xeon).", "convergence of saddles, with the descents to their ends, by B3LYP-D4 in C-PCM water, in PySCF, 9 runs (30 atoms): 551 to 1,982 s each on 16 vCPUs (AMD EPYC, Intel Xeon).", "relaxation of the lowest candidates by B3LYP-D4 in C-PCM water, in PySCF, 6 runs (30 atoms): 195 to 548 s each on 16 vCPUs (AMD EPYC).", "vibrations by B3LYP-D4 in C-PCM water, in PySCF, 9 runs (30 atoms): 681 to 1,244 s each on 32 vCPUs (AMD EPYC, Intel Xeon).", "def2-TZVPD single points in PySCF, in four functionals in SMD water, and in ωB97M-V also in C-PCM and a vacuum, 15 runs (30 atoms): 660 to 1,056 s each on 8 vCPUs (AMD EPYC, Intel Xeon).", "search by a learned potential (OrbMol-v2) plus a model of solvation, 4 runs (13 to 17 atoms): 125 to 685 s each on 16 vCPUs (AMD EPYC, Intel Xeon).", "relaxation of the lowest candidates by B3LYP-D4 in C-PCM water, in PySCF, 5 runs (6 to 17 atoms): 17 to 396 s each on 4 vCPUs (AMD EPYC).", "vibrations by B3LYP-D4 in C-PCM water, in PySCF, 3 runs (13 to 17 atoms): 110 to 150 s each on 16 vCPUs (AMD EPYC, Intel Xeon).", "search by a learned potential (OrbMol-v2) plus a model of solvation, 2 runs (6 to 8 atoms): 18 to 22 s each on 4 vCPUs (AMD EPYC).", "vibrations by B3LYP-D4 in C-PCM water, in PySCF, 2 runs (6 to 8 atoms): 21 to 50 s each on 4 vCPUs (AMD EPYC).", "def2-TZVPD single points in PySCF, in four functionals in SMD water, and in ωB97M-V also in C-PCM and a vacuum, 5 runs (6 to 17 atoms): 39 to 222 s each on 4 vCPUs (AMD EPYC)."]}